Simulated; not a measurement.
{"series": "CH3CNCH3* → CH3NCCH2* + H*, on the clean faces of conductors", "what_changes": "the face", "about": "These values are gathered from the members' own records, and the series may have further members that aren't given here. A pair of members is compared in the methods that have both. The methods disagree on it if two put it in opposite orders, each by more than any stated margin, and it's otherwise too close to tell if one is within that margin. Signs are counted likewise. A percentage is null where the mean size is within the margin. Agreement between methods doesn't show that they're right.", "quantities": [{"quantity": "the reaction's energy, in eV", "methods_and_checks": ["Plane-wave PAW DFT. rev-vdW-DF2 made the structures and vibrations, from starts that learned potentials proposed, and r²SCAN+rVV10, optB88-vdW and RPBE are single points on those structures. optB88-vdW is close kin to rev-vdW-DF2, so their agreement shows little, and RPBE has no dispersion, so it binds large fragments too weakly. A star marks what is adsorbed. Each fragment is alone in its cell on a clean face, where a film that grows is crowded and rough. Energies are electronic, with no zero-point energy unless they say so. Against 9 binding energies of H, O and small molecules on Ru, Rh and Ir, derived from measurements, the mean absolute error was 0.33 eV (29% of the mean size) in rev-vdW-DF2, 0.49 (43%) in r²SCAN+rVV10, 0.33 (29%) in optB88-vdW and 0.29 (25%) in RPBE. In rev-vdW-DF2, all of them were too strong. RPBE's error is mostly that of NH₃ and two alkanes, which it binds too weakly or not at all. In rev-vdW-DF2, 7 differences between them of over 0.2 eV (0.61 on average) were 25% off, and 100% had the right sign. So rev-vdW-DF2 missed our pass mark (0.2 eV and 25%, with differences under 50% off and 85% right in sign). Trends between faces are barely tested. No measured case had a halogen, a precursor or a large ligand, or was on Mo or a compound."], "members": [{"member": "Al₃Sc(111)", "rev-vdW-DF2": 0.04, "r²SCAN+rVV10": 0.03, "optB88-vdW": 0.02, "RPBE": 0.21}, {"member": "CsCl-type RuSi(110)", "rev-vdW-DF2": 0.5, "r²SCAN+rVV10": 0.36, "optB88-vdW": 0.55, "RPBE": 0.92}, {"member": "Cu(111)", "rev-vdW-DF2": 0.8, "r²SCAN+rVV10": 0.63, "optB88-vdW": 0.87, "RPBE": 1.04}, {"member": "IrSi(011)", "rev-vdW-DF2": 0.34, "r²SCAN+rVV10": 0.14, "optB88-vdW": 0.49, "RPBE": 0.45}, {"member": "MnP-type RhSi(011)", "rev-vdW-DF2": 0.39, "r²SCAN+rVV10": 0.31, "optB88-vdW": 0.41, "RPBE": 0.41}, {"member": "NiAl(110)", "rev-vdW-DF2": 0.23, "r²SCAN+rVV10": 0.16, "optB88-vdW": 0.25, "RPBE": 0.38}, {"member": "Ni₂Al₃(10-11)", "rev-vdW-DF2": -0.15, "r²SCAN+rVV10": -0.12, "optB88-vdW": -0.19, "RPBE": -0.31}, {"member": "Ru(10-11)", "rev-vdW-DF2": -0.29, "r²SCAN+rVV10": -0.4, "optB88-vdW": -0.2, "RPBE": -0.13}, {"member": "RuAl(100)", "rev-vdW-DF2": 0.2, "r²SCAN+rVV10": 0.39, "optB88-vdW": 0.14, "RPBE": 0.36}, {"member": "ScSi(010)", "rev-vdW-DF2": -0.31, "r²SCAN+rVV10": -0.33, "optB88-vdW": -0.32, "RPBE": 0.05}, {"member": "η₂-CuAl(001)", "rev-vdW-DF2": 0.12, "r²SCAN+rVV10": 0.21, "optB88-vdW": 0.04, "RPBE": 0.32}], "agreement": {"margin": 0.05, "all methods but RPBE": {"on_each_member's_sign": {"agree": 9, "disagree": 0, "too_close_to_tell": 2}, "on_each_pair's_order": {"agree": 43, "disagree": 6, "too_close_to_tell": 6}}, "all methods": {"on_each_member's_sign": {"agree": 8, "disagree": 0, "too_close_to_tell": 3}, "on_each_pair's_order": {"agree": 40, "disagree": 8, "too_close_to_tell": 7}}, "r²SCAN+rVV10 against rev-vdW-DF2": {"on_each_member's_sign": {"agree": 10, "disagree": 0, "too_close_to_tell": 1}, "on_each_pair's_order": {"agree": 45, "disagree": 3, "too_close_to_tell": 7}, "mean_difference": -0.0445, "mean_absolute_difference_as_percent_of_the_mean_size": 32.9, "mean_absolute_difference_in_changes_between_members_as_percent_of_their_mean_size": 34.1}, "optB88-vdW against rev-vdW-DF2": {"on_each_member's_sign": {"agree": 9, "disagree": 0, "too_close_to_tell": 2}, "on_each_pair's_order": {"agree": 50, "disagree": 0, "too_close_to_tell": 5}, "mean_difference": 0.0173, "mean_absolute_difference_as_percent_of_the_mean_size": 18.1, "mean_absolute_difference_in_changes_between_members_as_percent_of_their_mean_size": 20.4}, "RPBE against rev-vdW-DF2": {"on_each_member's_sign": {"agree": 9, "disagree": 0, "too_close_to_tell": 2}, "on_each_pair's_order": {"agree": 47, "disagree": 2, "too_close_to_tell": 6}, "mean_difference": 0.166, "mean_absolute_difference_as_percent_of_the_mean_size": 63.8, "mean_absolute_difference_in_changes_between_members_as_percent_of_their_mean_size": 43.1}}}, {"quantity": "the barrier, as the rise from the reactants to the highest of them, the top and the products, in eV", "methods_and_checks": ["Plane-wave PAW DFT. rev-vdW-DF2 made the structures and vibrations, from starts that learned potentials proposed, and r²SCAN+rVV10, optB88-vdW and RPBE are single points on those structures. optB88-vdW is close kin to rev-vdW-DF2, so their agreement shows little, and RPBE has no dispersion, so it binds large fragments too weakly. A star marks what is adsorbed. Each fragment is alone in its cell on a clean face, where a film that grows is crowded and rough. Energies are electronic, with no zero-point energy unless they say so. Against 15 barriers of small molecules on Ru, Rh, Ir and NiAl, derived from measurements (three are those of functionals that match molecular beams, one of them RPBE), the mean absolute error was 0.41 eV (46% of the mean size) in rev-vdW-DF2, 0.50 (55%) in r²SCAN+rVV10, 0.35 (39%) in optB88-vdW and 0.16 (18%) in RPBE. On average rev-vdW-DF2 put the 7 from the gas 0.56 eV (77%) too low, the 5 splittings on the surface 0.29 eV (31%) too low and the 3 recombinations 0.28 eV (22%) too high. In rev-vdW-DF2, 29 differences between them of over 0.2 eV (0.87 on average) were 58% off, and 86% had the right sign. So rev-vdW-DF2 missed our pass mark (0.2 eV and 25%, with differences under 50% off and 85% right in sign). RPBE met it. Trends between faces are barely tested. No measured case had a halogen, a precursor or a large ligand, or was on Mo or a silicide."], "members": [{"member": "Al₃Sc(111)", "rev-vdW-DF2": 0.82, "r²SCAN+rVV10": 0.89, "optB88-vdW": 0.84, "RPBE": 1.01}, {"member": "CsCl-type RuSi(110)", "rev-vdW-DF2": 0.92, "r²SCAN+rVV10": 0.85, "optB88-vdW": 1.0, "RPBE": 1.35}, {"member": "Cu(111)", "rev-vdW-DF2": 1.5, "r²SCAN+rVV10": 1.44, "optB88-vdW": 1.58, "RPBE": 1.76}, {"member": "IrSi(011)", "rev-vdW-DF2": 1.14, "r²SCAN+rVV10": 1.1, "optB88-vdW": 1.28, "RPBE": 1.34}, {"member": "MnP-type RhSi(011)", "rev-vdW-DF2": 1.22, "r²SCAN+rVV10": 1.3, "optB88-vdW": 1.23, "RPBE": 1.29}, {"member": "NiAl(110)", "rev-vdW-DF2": 1.03, "r²SCAN+rVV10": 1.05, "optB88-vdW": 1.06, "RPBE": 1.26}, {"member": "Ni₂Al₃(10-11)", "rev-vdW-DF2": 1.15, "r²SCAN+rVV10": 1.17, "optB88-vdW": 1.18, "RPBE": 1.23}, {"member": "Ru(10-11)", "rev-vdW-DF2": 0.42, "r²SCAN+rVV10": 0.39, "optB88-vdW": 0.51, "RPBE": 0.53}, {"member": "RuAl(100)", "rev-vdW-DF2": 1.38, "r²SCAN+rVV10": 1.6, "optB88-vdW": 1.36, "RPBE": 1.54}, {"member": "ScSi(010)", "rev-vdW-DF2": 0.74, "r²SCAN+rVV10": 0.8, "optB88-vdW": 0.76, "RPBE": 1.14}, {"member": "η₂-CuAl(001)", "rev-vdW-DF2": 1.11, "r²SCAN+rVV10": 1.27, "optB88-vdW": 1.08, "RPBE": 1.3}], "agreement": {"margin": 0.05, "all methods but RPBE": {"on_each_member's_sign": {"agree": 11, "disagree": 0}, "on_each_pair's_order": {"agree": 44, "disagree": 4, "too_close_to_tell": 7}}, "all methods": {"on_each_member's_sign": {"agree": 11, "disagree": 0}, "on_each_pair's_order": {"agree": 36, "disagree": 8, "too_close_to_tell": 11}}, "r²SCAN+rVV10 against rev-vdW-DF2": {"on_each_member's_sign": {"agree": 11, "disagree": 0}, "on_each_pair's_order": {"agree": 47, "disagree": 1, "too_close_to_tell": 7}, "mean_difference": 0.0391, "mean_absolute_difference_as_percent_of_the_mean_size": 7.3, "mean_absolute_difference_in_changes_between_members_as_percent_of_their_mean_size": 30.1}, "optB88-vdW against rev-vdW-DF2": {"on_each_member's_sign": {"agree": 11, "disagree": 0}, "on_each_pair's_order": {"agree": 49, "disagree": 0, "too_close_to_tell": 6}, "mean_difference": 0.0409, "mean_absolute_difference_as_percent_of_the_mean_size": 4.8, "mean_absolute_difference_in_changes_between_members_as_percent_of_their_mean_size": 16.8}, "RPBE against rev-vdW-DF2": {"on_each_member's_sign": {"agree": 11, "disagree": 0}, "on_each_pair's_order": {"agree": 41, "disagree": 4, "too_close_to_tell": 10}, "mean_difference": 0.211, "mean_absolute_difference_as_percent_of_the_mean_size": 20.3, "mean_absolute_difference_in_changes_between_members_as_percent_of_their_mean_size": 37.8}}}]}